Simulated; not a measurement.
{"formula": "Y2VO5", "space_group": "C2/c", "property": "electric field gradients and quadrupole couplings", "method": {"name": "r²SCAN+U (U = 1 eV on V)", "program": "dft", "known_error": "In our tests on 74 crystals, none a known magnet or with a U, 83 quadrupole couplings lay typically 10% from the measured ones, but small ones can be far off, and in four salts with nearly degenerate d orbitals Fe's Mössbauer splittings were mostly 1.6 to 3 times too large."}, "notes": ["The gradients are for atoms at rest. Vzz is the tensor's principal value of largest size. A coupling is the size of eQVzz/h, for the isotope's tabulated quadrupole moment Q (Stone, IAEA, INDC(NDS)-0833, 2021). A site's number counts its element's sites in the structure's order.", "The gradients are those of the magnetic state, whose order, uneven filling of the orbitals or slight distortion can give a site a gradient or an asymmetry that the structure's symmetry forbids. Where it makes a site's atoms differ, the largest is given. An NQR line leaves out the hyperfine field of that order, which would split it.", "The remaining notes are on the crystal's structure and ground state.", "A crystal with this formula and space group has been made, but this one began from another, predicted structure, and needn't have the same arrangement of atoms.", "r²SCAN+U can choose the wrong magnetic order, or give one to a crystal that really has none.", "A U can give moments to a compound with one d electron that really has none, as it does the metal SrVO₃, and VO₂, whose ions really pair."], "caution": "Some of these results are doubtful; see the notes after them.", "structure": {"cell": {"a": 15.083, "b": 6.828, "c": 10.261, "beta": 121.76}, "sites": [["Y", "8f", 0.0326, 0.2396, 0.4558], ["Y", "8f", 0.1339, 0.1418, 0.8328], ["V", "8f", 0.1856, 0.4037, 0.3102], ["O", "8f", 0.0202, 0.1036, 0.903], ["O", "8f", 0.0781, 0.485, 0.6473], ["O", "8f", 0.1115, 0.191, 0.3084], ["O", "8f", 0.194, 0.1595, 0.6675], ["O", "8f", 0.2064, 0.4299, 0.9577]], "relaxed_in": "r²SCAN+U (U = 1 eV on V)", "starting_structure": "a calculated one from the Open Quantum Materials Database"}, "values": {"sites": {"Y1": {"Vzz_1e21_V_per_m2": 7.24, "asymmetry": 0.57}, "Y2": {"Vzz_1e21_V_per_m2": 9.34, "asymmetry": 0.81}, "V": {"Vzz_1e21_V_per_m2": 5.17, "asymmetry": 0.93, "Vzz_axis": "at 65° to its shortest bond (to O)", "isotope": "51V", "quadrupole_coupling_size_MHz": 6.5, "highest_NQR_line_MHz": 1.26}, "O1": {"Vzz_1e21_V_per_m2": -1.04, "asymmetry": 0.8, "isotope": "17O", "quadrupole_coupling_size_MHz": 0.647, "highest_NQR_line_MHz": 0.177}, "O2": {"Vzz_1e21_V_per_m2": -3.01, "asymmetry": 0.28, "isotope": "17O", "quadrupole_coupling_size_MHz": 1.86, "highest_NQR_line_MHz": 0.55}, "O3": {"Vzz_1e21_V_per_m2": 2.0, "asymmetry": 0.57, "isotope": "17O", "quadrupole_coupling_size_MHz": 1.24, "highest_NQR_line_MHz": 0.352}, "O4": {"Vzz_1e21_V_per_m2": -1.45, "asymmetry": 0.89, "isotope": "17O", "quadrupole_coupling_size_MHz": 0.898, "highest_NQR_line_MHz": 0.242}, "O5": {"Vzz_1e21_V_per_m2": 2.08, "asymmetry": 0.67, "isotope": "17O", "quadrupole_coupling_size_MHz": 1.29, "highest_NQR_line_MHz": 0.36}}}, "ground_state": {"method": "r²SCAN+U", "program": "dft", "energy_above_hull_meV_per_atom": 68, "magnetic_order": "ferromagnetic", "kind_of_order_is_decided_in_this_method": false}, "notes_on_the_results": {"notes": ["By Löwdin's projections, V's d orbitals hold 3.27 electrons, and dxy + dx²−y² − (dxz + dyz)/2 − dz² is +0.29, with z along the axis of Vzz. These counts move charge from anions to cations, so they compare only between sites with like neighbours, and to about 0.03 electron. A positive imbalance makes Vzz more positive, but uneven p orbitals, which aren't counted, often outweigh it.", "Where the asymmetry is near 1, Vzz's sign and axis say little.", "The remaining notes are on the crystal's structure and ground state.", "The magnetic order is undecided, since the lowest states are too close to rank with confidence.", "The gap depends on the order: in r²SCAN+U and on the same k-points, another state, with opposed spins and no net moment, has a gap that is 0.10 eV wider.", "The electrons with a U may settle in several states, and this is the lowest that a search found in this cell."]}, "run_times": {"this_property": ["r²SCAN+U single point with electric field gradients (32 atoms, 96 k-points, spin-polarised): 56 s on 16 vCPUs (AMD EPYC).", "r²SCAN+U single point (32 atoms, 96 k-points, spin-polarised): 76 s on 16 vCPUs (AMD EPYC).", "Together these used 35 vCPU-minutes."]}}